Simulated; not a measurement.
{"formula": "Am2O2I", "space_group": "C2/m", "property": "plasma frequency and Fermi velocity", "method": {"name": "r²SCAN", "program": "The DFT code and BoltzTraP2 26.3.1", "known_error": "In our tests on 28 metals, its plasma frequencies missed the measured ones by 13% in the median and were mostly too high, most of all in the magnets Fe and FeSn, at 1.7 and 2.6 times the measured."}, "notes": ["BoltzTraP2 interpolated the bands from 713 irreducible k-points. The sums over the Fermi surface are at 300 K, without spin–orbit coupling. The plasma frequency is Drude's, unscreened. All electrons are taken to have one mean free path λ, which isn't calculated. Correlations that make electrons heavier are left out.", "In reality an actinide's 5f bands are much changed by spin–orbit coupling and by correlation, which are left out, so these figures are only a rough guide wherever those bands reach the Fermi level.", "These are the figures of the magnetic order that is given, and can change much with that order.", "The remaining notes are on the crystal's structure and ground state.", "Nearly all the compounds of Am from which the hull is built are copies of like elements' compounds, so a missing competing phase is likelier than usual.", "A partly filled 5f shell has several states in r²SCAN, and a calculation can end in one that is up to 0.1 eV per atom above the lowest, with another gap and another ranking of the magnetic orders. In our tests, r²SCAN's volumes for metals with moments on americium ran from 4 to 15% too large. In our tests against measurement, r²SCAN bound trivalent americium too weakly, by about 0.8 eV for each Am atom, and tetravalent by 0.4. So it can make americium divalent where it really isn't.", "The ground state's moments on americium are the spins alone, without the orbital moments that spin–orbit coupling brings. In trivalent americium, the usual kind, the orbital moment cancels the spin, so americium may really have no moment.", "DFT can miss strong correlation in the 5f bands of americium, so the real states at the Fermi level may be quite different.", "Without a U, r²SCAN can turn an insulating oxide or halide with moments into a metal.", "r²SCAN can give a metal moments that are too large, or that the real one lacks, and can choose the wrong order."], "caution": "Some of these results are doubtful; see the notes after them.", "values": {"plasma_frequency_eV": 0.21, "rms_fermi_velocity_1e5_m_per_s": 0.42, "resistivity_times_mean_free_path_1e-16_ohm_m2": 516, "lowest_plasma_frequency_eV": 0.12, "highest_plasma_frequency_eV": 0.27, "resistivity_times_mean_free_path_along_best_axis_1e-16_ohm_m2": 351, "resistivity_times_mean_free_path_along_worst_axis_1e-16_ohm_m2": null, "spin_polarisation_of_current_percent": 100}, "structure": {"cell": {"a": 12.848, "b": 4.035, "c": 9.898, "beta": 118.47}, "sites": [["Am", "4i", 0.0191, 0, 0.2825], ["Am", "4i", 0.3411, 0, 0.9403], ["O", "4i", 0.1558, 0, 0.9388], ["O", "4i", 0.4674, 0, 0.8305], ["I", "4i", 0.3274, 0, 0.3773]], "relaxed_in": "r²SCAN", "starting_structure": "a guess, made by putting other elements into another crystal's structure, with its cell estimated from like compounds, by learned potentials and a fit to DFT's volumes"}, "ground_state": {"method": "r²SCAN", "program": "dft", "energy_above_hull_meV_per_atom": 0, "magnetic_order": "ferromagnetic"}, "notes_on_the_results": {"notes": ["The plasma frequency is 0.27 eV along b, 0.22 at 3° from a and 0.12 at 3° from the normal to the ab plane, with a root mean square of 0.21.", "The resistivity times λ is 351 × 10⁻¹⁶ Ω m² along b, 433 along a and 1500 normal to the ab plane, with a harmonic mean of 516. A product of over 999 isn't given as a value, since it is only rough, and the k-mesh's noise can make it far too low.", "The mean plasma frequency is 0.21 eV for the majority spin and 0.00 eV for the minority spin, which add in squares. In these sums the two spins have 0.21 and 0.00 states per eV and atom. With one relaxation time, the current's spin polarisation is 100%, in favour of the majority spin.", "A plasma frequency under 0.2 eV may be mostly the k-mesh's noise.", "The remaining notes are on the crystal's structure and ground state.", "Spin–orbit coupling takes the ground state's density of states at the Fermi level from 0.41 to 0.94 per eV per atom. So large a change may come from a sharp peak, and is then unreliable."]}, "run_times": {"this_property": ["r²SCAN single point with band energies, 6 runs (10 atoms, 450 k-points, spin-polarised): from 62 s (bands at 320 k-points) to 3.1 min (bands at 356 k-points) on 16 vCPUs, summing to 14 min.", "BoltzTraP2, band interpolation and Boltzmann transport, 3 runs (10 atoms, 11 bands): from 5 s (713 irreducible k-points) to 6 s (262 irreducible k-points) on 4 vCPUs (AMD EPYC), summing to 17 s.", "Together these used 3.7 vCPU-hours."]}}